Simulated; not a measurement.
{"formula": "Mo2NiP3", "space_group": "C2/m", "property": "orbital make-up of the electronic states", "method": {"name": "r²SCAN, with Löwdin's projections of the states", "program": "our DFT code", "known_error": "In our tests on 61 crystals, our DFT code and VASP agreed within 0.05 eV on a centre and 1 point on a share nine times in ten, but another choice of orbitals often changes a share by 10 to 60% of itself, and typically moves a centre by 0.1 eV, or by 0.3 for an early metal's d and 0.7 for a metal's p."}, "notes": ["Our DFT code projects the states on free atoms' orbitals, made orthogonal by Löwdin's method, and our own script averages over energy, so counts and shares are approximate.", "A shell's centre is the mean energy of the middle 80% of its filled states, over all its element's atoms, and its marks are the means around their 10% and 90% points. Its count includes its share of the bonds, so a formally empty shell has one too.", "Energies are from the Fermi level, and states are counted down to −12 eV, or −17 for Mo 4d and P 3p. A shell may have gaps between its marks, so its centre is a mean and needn't be a level. Weight in a distant band can pull a mark far out, and the centre too.", "Densities of states are of both spins, and are converged to about 5%, except beside narrow peaks and in dips. Those at the Fermi level are averaged over about 0.1 eV, so beside a steep edge they take in its tail.", "The rest of the states lies in shells that aren't named, such as most elements' outer s, or in no orbital, as between the atoms. Most metals' empty p shells aren't projected on, so their neighbours' counts and shares take in part of that weight."], "structure": {"cell": {"a": 12.622, "b": 3.261, "c": 8.465, "beta": 105.25}, "sites": [["Mo", "4i", 0.1741, 0, 0.8717], ["Mo", "4i", 0.3238, 0, 0.6324], ["Ni", "2a", 0, 0, 0], ["Ni", "2d", 0, 0.5, 0.5], ["P", "4i", 0.0196, 0, 0.3085], ["P", "4i", 0.3173, 0, 0.3469], ["P", "4i", 0.3734, 0, 0.9398]], "relaxed_in": "r²SCAN", "starting_structure": "a calculated one from the Alexandria database"}, "values": {"filled_shells": {"Mo 4d": {"electrons_per_atom": 5.4, "centre_eV": -3.2, "lower_mark_eV": -7.7, "upper_mark_eV": -0.7}, "Ni 3d": {"electrons_per_atom": 8.8, "centre_eV": -2.54, "lower_mark_eV": -4.7, "upper_mark_eV": -1.0}, "P 3p": {"electrons_per_atom": 3.5, "centre_eV": -4.54, "lower_mark_eV": -6.8, "upper_mark_eV": -1.8}}, "states_at_the_fermi_level_per_eV_per_atom": 0.46, "mean_states_per_eV_per_atom_in_ranges_from_the_fermi_level": {"−1.5 to 0 eV": 0.59, "−0.3 to 0 eV": 0.43, "0 to 0.3 eV": 0.55, "0 to 1.5 eV": 0.46}, "shares_at_the_fermi_level_percent": {"Mo 4d": 54, "P 3p": 21, "Ni 3d": 18, "the rest": 7}, "states_at_the_fermi_level_per_eV_per_atom_of_its_element": {"Mo 4d": 0.74, "Ni 3d": 0.49, "P 3p": 0.19}}, "ground_state": {"method": "r²SCAN", "program": "our DFT code", "energy_above_hull_meV_per_atom": 74, "magnetic_order": "none"}, "notes_on_the_results": {"notes": ["Within 1.5 eV of the Fermi level the density of states, per eV and atom and averaged over about 0.1 eV, is highest (0.83) at −0.95 eV. Within 1.5 eV of the Fermi level it is lowest (0.30) at +0.40 eV."]}, "run_times": {"this_property": ["Our DFT code, r²SCAN single point with density of states (12 atoms, 605 k-points, 3,528-point k-mesh for the density of states): 76 s on 16 vCPUs (AMD EPYC)."]}}